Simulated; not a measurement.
{"material": "Tl(0001) on HfO₂(210) (polar orthorhombic hafnia structure)", "family": "metal films on oxides and halides", "design": {"metal": "Tl(0001)", "substrate": "o-HfO2(210)"}, "interface": "Tl(0001) on HfO₂(210) (polar orthorhombic hafnia structure)", "metal_structure": "hcp", "model": "A clean film on a clean face, at 0 K. It is strained to a common cell with at least six of its atoms to a layer, and never to a smaller one or a multiple of that, even where the two lattices match, so it usually meets the face at many different sites. The work of adhesion is the work to part them, or twice the metal's surface energy if that is less. The contact angle follows from it by the Young–Dupré equation.", "method": "r²SCAN+rVV10 with PAW at 450 eV, in the DFT code. The learned potential PET-MAD searched for the face's reconstruction and the film's placing, and DFT relaxed the lowest that it found, with the ceramic's lower half held and the film's outer layers rigid. There is no dipole correction. Each material's crystal and surface energy, and an insulator's band edges, were calculated once beforehand, and aren't among this design's timed runs.", "check_against_measurements": {"summary": "The work of adhesion was compared with published wetting, mostly read at second hand (Harding 1970, Ogino 1973, Li 1992, Gladkikh 2015, and others). Nearly all is of liquid drops, whose works were divided by 0.78, the median ratio of the liquids' measured tensions to the calculated surface energies. On 46 pairs, changes were 0.73 J/m² off, against 0.84 for predicting none, but changes of substrate alone were no better than predicting none, and Fe, Co and Ni on silica came out about 1 J/m² too low. So the least change is supported only for a change of metal. A single contact angle, fitted to all pairs, does better, at 0.60. Pairs that reacted in the laboratory were left out, though some are allowed here, such as Ti on MgO. The angle was not scored, and the height and the barrier are unchecked. Three pairs that were found later, on Y₂O₃ and BaTiO₃, were missed by 0.4 to 0.6 J/m², and leave those figures nearly as they are. Only 16 of the listed crystals were compared, so the rest are unchecked, as are films of Sb, Bi and compounds.", "properties": {"work of adhesion": {"bar": "missed, with an error in a change of 0.73 J/m² where at most 0.45 was allowed, and 73% of signs right where 80% were needed", "least_change_taken_as_resolved": "0.8 J/m²"}}, "failed": {"a work of adhesion's change between two substrates": "an error in a change of 0.68 J/m², against a bar of 0.45 and 0.60 for predicting no change"}}, "known_limit": "The work to part is the strained film's, while the metal's surface energy is the unstrained one. The contact angle, the cap on the work of adhesion and any interface energy therefore mix the two, and may be biased where the strain changes the film's area by over 5%, as it does in this cell. The size of that bias wasn't calculated.", "work_of_adhesion_J_per_m2": 0.67, "work_to_part_J_per_m2": 0.67, "work_to_part_before_sides_relax_J_per_m2": 0.81, "work_to_part_by_PET_MAD_J_per_m2": 0.49, "contact_angle_degrees": 65, "metal_surface_energy_J_per_m2": 0.47, "ceramic_surface_energy_mean_of_both_faces_J_per_m2": 1.91, "first_layer_above_highest_ceramic_atom_angstrom": 2.25, "first_layer_to_nearest_ceramic_atom": {"Tl–O": {"least_angstrom": 2.67, "mean_angstrom": 3.02}, "Tl–Hf": {"least_angstrom": 3.14, "mean_angstrom": 3.65}}, "in_the_top_angstrom_of_a_cell_of_the_bare_face": "4 O and 2 Hf", "area_angstrom2": 114.2, "film_principal_strains": [-0.036, -0.0636], "angle_as_laid_between_film_shortest_in_plane_bond_and_face_shortest_repeat_degrees": 0.0, "k_mesh": [3, 2, 1], "electron_barrier_with_HSE06_edges_eV": 2.25, "ceramic_HSE06_gap_on_its_mesh_eV": 6.14, "barrier_range_over_the_middle_atoms_eV": 1.12, "barrier_definition": "The bulk's HSE06 conduction edge, lined up on the electrostatic potential at the slab's middle atoms, less the slab's r²SCAN+rVV10 Fermi level. The range is the span of those atoms' line-ups. That span is between single sites of a thin, relaxed slab, and isn't the mean's error. In 173 test designs the innermost atoms alone moved the mean by at most about 0.25 eV.", "bulk_HSE06_and_r2SCAN_edges_seconds_on_16_CPUs": 103, "crystals": ["HfO₂ is indexed in Pca21, with a = 5.230 Å, b = 5.018 Å, c = 5.045 Å, as DFT relaxed it. It started from the Materials Project's entry mp-685097, which PET-MAD relaxed first."], "structure_relaxed_by_PET_MAD": {"cell_angstrom": [[0.0, 10.09, 0.0], [-11.317, 0.0, 0.0], [0.0, 0.0, 30.925]], "elements": ["O", "O", "Hf", "Hf", "Hf", "Hf", "O", "O", "O", "O", "O", "O", "O", "O", "O", "O", "O", "O", "Hf", "Hf", "Hf", "Hf", "O", "O", "O", "O", "Hf", "Hf", "Hf", "Hf", "O", "O", "O", "O", "O", "O", "O", "O", "O", "O", "O", "O", "Hf", "Hf", "Hf", "Hf", "O", "O", "O", "O", "Hf", "Hf", "Hf", "Hf", "O", "O", "O", "O", "O", "O", "O", "O", "O", "O", "O", "O", "Hf", "Hf", "Hf", "Hf", "O", "O", "O", "O", "Hf", "Hf", "Hf", "Hf", "O", "O", "O", "O", "O", "O", "O", "O", "O", "O", "O", "O", "Hf", "Hf", "Hf", "Hf", "O", "O", "Tl", "Tl", "Tl", "Tl", "Tl", "Tl", "Tl", "Tl", "Tl", "Tl", "Tl", "Tl", "Tl", "Tl", "Tl", "Tl", "Tl", "Tl", "Tl", "Tl", "Tl", "Tl", "Tl", "Tl", "Tl", "Tl", "Tl", "Tl", "Tl", "Tl", "Tl", "Tl", "Tl", "Tl", "Tl", "Tl", "Tl", "Tl", "Tl", "Tl", "Tl", "Tl", "Tl", "Tl", "Tl", "Tl", "Tl", "Tl"], "positions_angstrom": [[-1.118, 0.884, 5.508], [-1.118, 5.929, 5.508], [-11.105, 2.067, 6.302], [-11.105, 7.112, 6.302], [-5.376, 0.134, 6.146], [-5.376, 5.179, 6.146], [-6.917, 1.157, 5.5], [-6.917, 6.202, 5.5], [-3.79, 1.349, 6.277], [-3.79, 6.394, 6.277], [-3.675, 3.916, 6.505], [-3.675, 8.96, 6.505], [-9.489, 0.938, 6.467], [-9.489, 5.983, 6.467], [-9.478, 3.449, 6.583], [-9.478, 8.494, 6.583], [-6.132, 3.438, 6.861], [-6.132, 8.482, 6.861], [-7.842, 2.287, 6.874], [-7.842, 7.332, 6.874], [-2.191, 0.112, 7.008], [-2.191, 5.156, 7.008], [-0.951, 3.43, 7.223], [-0.951, 8.475, 7.223], [-5.636, 0.897, 7.959], [-5.636, 5.942, 7.959], [-4.301, 2.605, 7.928], [-4.301, 7.65, 7.928], [-9.731, 9.933, 8.193], [-9.731, 4.888, 8.193], [-0.27, 0.979, 8.012], [-0.27, 6.024, 8.012], [-8.145, 1.214, 8.583], [-8.145, 6.259, 8.583], [-8.065, 3.75, 8.79], [-8.065, 8.795, 8.79], [-2.804, 1.268, 8.686], [-2.804, 6.312, 8.686], [-2.764, 3.77, 8.994], [-2.764, 8.815, 8.994], [-10.512, 3.242, 9.258], [-10.512, 8.287, 9.258], [-1.077, 2.526, 9.221], [-1.077, 7.571, 9.221], [-6.578, 0.004, 9.523], [-6.578, 5.049, 9.523], [-5.469, 3.215, 9.529], [-5.469, 8.26, 9.529], [-9.991, 0.732, 10.262], [-9.985, 5.772, 10.266], [-8.835, 2.47, 10.272], [-8.83, 7.518, 10.268], [-2.962, 0.057, 10.539], [-2.958, 5.103, 10.538], [-4.86, 0.748, 10.563], [-4.855, 5.79, 10.554], [-1.318, 1.298, 10.862], [-1.304, 6.34, 10.858], [-1.248, 3.832, 11.124], [-1.234, 8.882, 11.099], [-7.321, 1.207, 11.048], [-7.318, 6.251, 11.053], [-7.237, 3.715, 11.241], [-7.229, 8.755, 11.219], [-3.78, 3.537, 11.808], [-3.756, 8.572, 11.793], [-5.61, 2.409, 11.59], [-5.598, 7.456, 11.586], [-11.062, 0.078, 11.893], [-11.059, 5.112, 11.885], [-9.772, 3.393, 11.874], [-9.738, 8.462, 11.868], [-3.13, 0.94, 12.618], [-3.105, 5.975, 12.603], [-1.888, 2.629, 12.743], [-1.873, 7.683, 12.708], [-7.517, 9.885, 12.863], [-7.506, 4.868, 12.879], [-9.253, 0.904, 12.98], [-9.258, 5.939, 12.984], [-5.916, 0.988, 13.24], [-5.888, 6.026, 13.227], [-5.865, 3.512, 13.367], [-5.858, 8.571, 13.334], [-0.394, 1.4, 13.309], [-0.398, 6.43, 13.312], [-0.285, 3.877, 13.582], [-0.284, 8.902, 13.548], [-8.392, 3.658, 14.278], [-8.395, 8.719, 14.278], [-10.013, 2.623, 13.735], [-10.001, 7.674, 13.727], [-4.27, 9.716, 13.6], [-4.267, 4.679, 13.577], [-2.896, 3.424, 14.301], [-2.906, 8.412, 14.277], [-18.1, 8.653, 16.425], [-20.758, 10.537, 16.683], [-12.409, 8.891, 16.321], [-15.338, 10.504, 16.729], [-18.016, 12.346, 15.738], [-20.924, 13.877, 17.052], [-12.419, 12.089, 16.912], [-15.27, 13.787, 16.998], [-18.105, 5.451, 16.979], [-21.05, 7.059, 16.914], [-12.387, 5.187, 15.751], [-15.137, 7.026, 16.554], [-17.298, 7.182, 19.811], [-20.145, 8.802, 19.618], [-11.753, 7.106, 19.535], [-14.517, 8.823, 19.495], [-17.368, 10.534, 19.448], [-20.175, 12.164, 19.778], [-11.639, 10.435, 19.794], [-14.497, 12.108, 19.818], [-17.372, 13.824, 19.792], [-20.168, 5.507, 19.862], [-11.725, 13.89, 19.757], [-14.531, 5.45, 19.767], [-18.057, 8.837, 22.667], [-20.886, 10.519, 22.667], [-12.399, 8.837, 22.667], [-15.228, 10.519, 22.667], [-18.057, 12.2, 22.667], [-20.886, 13.882, 22.667], [-12.399, 12.2, 22.667], [-15.228, 13.882, 22.667], [-18.057, 5.474, 22.667], [-20.886, 7.156, 22.667], [-12.399, 5.474, 22.667], [-15.228, 7.156, 22.667], [-17.114, 7.156, 25.425], [-19.943, 8.837, 25.425], [-11.456, 7.156, 25.425], [-14.285, 8.837, 25.425], [-17.114, 10.519, 25.425], [-19.943, 12.2, 25.425], [-11.456, 10.519, 25.425], [-14.285, 12.2, 25.425], [-17.114, 13.882, 25.425], [-19.943, 5.474, 25.425], [-11.456, 13.882, 25.425], [-14.285, 5.474, 25.425]]}, "structure_relaxed_by_DFT": {"cell_angstrom": [[0.0, 10.09, 0.0], [-11.317, 0.0, 0.0], [0.0, 0.0, 30.925]], "elements": ["O", "O", "Hf", "Hf", "Hf", "Hf", "O", "O", "O", "O", "O", "O", "O", "O", "O", "O", "O", "O", "Hf", "Hf", "Hf", "Hf", "O", "O", "O", "O", "Hf", "Hf", "Hf", "Hf", "O", "O", "O", "O", "O", "O", "O", "O", "O", "O", "O", "O", "Hf", "Hf", "Hf", "Hf", "O", "O", "O", "O", "Hf", "Hf", "Hf", "Hf", "O", "O", "O", "O", "O", "O", "O", "O", "O", "O", "O", "O", "Hf", "Hf", "Hf", "Hf", "O", "O", "O", "O", "Hf", "Hf", "Hf", "Hf", "O", "O", "O", "O", "O", "O", "O", "O", "O", "O", "O", "O", "Hf", "Hf", "Hf", "Hf", "O", "O", "Tl", "Tl", "Tl", "Tl", "Tl", "Tl", "Tl", "Tl", "Tl", "Tl", "Tl", "Tl", "Tl", "Tl", "Tl", "Tl", "Tl", "Tl", "Tl", "Tl", "Tl", "Tl", "Tl", "Tl", "Tl", "Tl", "Tl", "Tl", "Tl", "Tl", "Tl", "Tl", "Tl", "Tl", "Tl", "Tl", "Tl", "Tl", "Tl", "Tl", "Tl", "Tl", "Tl", "Tl", "Tl", "Tl", "Tl", "Tl"], "positions_angstrom": [[-1.118, 0.884, 5.508], [-1.118, 5.929, 5.508], [-11.105, 2.067, 6.302], [-11.105, 7.112, 6.302], [-5.376, 0.134, 6.146], [-5.376, 5.179, 6.146], [-6.917, 1.157, 5.5], [-6.917, 6.202, 5.5], [-3.79, 1.349, 6.277], [-3.79, 6.394, 6.277], [-3.675, 3.916, 6.505], [-3.675, 8.96, 6.505], [-9.489, 0.938, 6.467], [-9.489, 5.983, 6.467], [-9.478, 3.449, 6.583], [-9.478, 8.494, 6.583], [-6.132, 3.438, 6.861], [-6.132, 8.482, 6.861], [-7.842, 2.287, 6.874], [-7.842, 7.332, 6.874], [-2.191, 0.112, 7.008], [-2.191, 5.156, 7.008], [-0.951, 3.43, 7.223], [-0.951, 8.475, 7.223], [-5.636, 0.897, 7.959], [-5.636, 5.942, 7.959], [-4.301, 2.605, 7.928], [-4.301, 7.65, 7.928], [-9.731, 9.933, 8.193], [-9.731, 4.888, 8.193], [-0.27, 0.979, 8.012], [-0.27, 6.024, 8.012], [-8.145, 1.214, 8.583], [-8.145, 6.259, 8.583], [-8.065, 3.75, 8.79], [-8.065, 8.795, 8.79], [-2.804, 1.268, 8.686], [-2.804, 6.312, 8.686], [-2.764, 3.77, 8.994], [-2.764, 8.815, 8.994], [-10.512, 3.242, 9.258], [-10.512, 8.287, 9.258], [-1.077, 2.526, 9.221], [-1.077, 7.571, 9.221], [-6.578, 0.004, 9.523], [-6.578, 5.049, 9.523], [-5.469, 3.215, 9.529], [-5.469, 8.26, 9.529], [-9.975, 0.718, 10.231], [-9.973, 5.759, 10.234], [-8.83, 2.469, 10.289], [-8.828, 7.516, 10.285], [-2.954, 0.058, 10.558], [-2.954, 5.099, 10.565], [-4.856, 0.742, 10.54], [-4.852, 5.783, 10.532], [-1.295, 1.287, 10.834], [-1.292, 6.331, 10.834], [-1.233, 3.824, 11.109], [-1.224, 8.875, 11.083], [-7.313, 1.217, 11.028], [-7.312, 6.261, 11.029], [-7.219, 3.727, 11.233], [-7.219, 8.767, 11.216], [-3.764, 3.53, 11.793], [-3.749, 8.56, 11.767], [-5.592, 2.416, 11.602], [-5.589, 7.456, 11.595], [-11.044, 0.07, 11.894], [-11.038, 5.103, 11.888], [-9.749, 3.392, 11.865], [-9.728, 8.455, 11.859], [-3.112, 0.927, 12.577], [-3.102, 5.965, 12.58], [-1.876, 2.633, 12.747], [-1.867, 7.684, 12.709], [-7.512, 9.884, 12.87], [-7.498, 4.856, 12.887], [-9.248, 0.914, 12.918], [-9.247, 5.957, 12.926], [-5.891, 0.986, 13.193], [-5.871, 6.025, 13.185], [-5.846, 3.517, 13.362], [-5.852, 8.569, 13.329], [-0.386, 1.396, 13.288], [-0.391, 6.428, 13.285], [-0.257, 3.875, 13.56], [-0.266, 8.904, 13.524], [-8.397, 3.674, 14.249], [-8.416, 8.739, 14.259], [-10.007, 2.609, 13.748], [-10.007, 7.662, 13.735], [-4.266, 9.725, 13.598], [-4.257, 4.684, 13.615], [-2.881, 3.401, 14.279], [-2.89, 8.425, 14.249], [-17.935, 8.593, 16.451], [-20.665, 10.394, 16.446], [-12.337, 8.801, 16.45], [-15.193, 10.478, 16.624], [-17.933, 12.239, 15.843], [-20.781, 13.819, 16.912], [-12.278, 12.005, 16.805], [-15.123, 13.701, 16.886], [-17.957, 5.393, 16.862], [-20.871, 6.999, 16.863], [-12.257, 5.221, 15.862], [-15.075, 6.959, 16.302], [-17.458, 7.19, 19.692], [-20.281, 8.807, 19.546], [-11.853, 7.081, 19.428], [-14.679, 8.778, 19.366], [-17.516, 10.563, 19.178], [-20.317, 12.114, 19.626], [-11.81, 10.391, 19.663], [-14.63, 12.067, 19.692], [-17.493, 13.811, 19.642], [-20.282, 5.46, 19.709], [-11.864, 13.856, 19.572], [-14.66, 5.454, 19.568], [-18.074, 8.826, 22.422], [-20.903, 10.507, 22.422], [-12.415, 8.826, 22.422], [-15.245, 10.507, 22.422], [-18.074, 12.189, 22.422], [-20.903, 13.87, 22.422], [-12.415, 12.189, 22.422], [-15.245, 13.87, 22.422], [-18.074, 5.462, 22.422], [-20.903, 7.144, 22.422], [-12.415, 5.462, 22.422], [-15.245, 7.144, 22.422], [-17.131, 7.144, 25.18], [-19.96, 8.826, 25.18], [-11.472, 7.144, 25.18], [-14.302, 8.826, 25.18], [-17.131, 10.507, 25.18], [-19.96, 12.189, 25.18], [-11.472, 10.507, 25.18], [-14.302, 12.189, 25.18], [-17.131, 13.87, 25.18], [-19.96, 5.462, 25.18], [-11.472, 13.87, 25.18], [-14.302, 5.462, 25.18]]}, "notes_on_the_results": {"warnings": ["In every placing that PET-MAD tried, some atom left its layer, so this interface is not abrupt."]}, "run_times": ["search of a film's placings with PET-MAD (144 atoms): 149 s on 16 vCPUs (AMD EPYC).", "r²SCAN+rVV10 relaxation of a slab, 5 runs (48 to 144 atoms): 92 to 390 s each on 16 vCPUs (AMD EPYC, Intel Xeon).", "r²SCAN+rVV10 levels of a slab (144 atoms): 120 s on 16 vCPUs (AMD EPYC)."]}